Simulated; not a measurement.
{"formula": "RbPuH2Cl8", "space_group": "P-1", "property": "refractive index and optical absorption", "method": {"name": "r²SCAN+rVV10 by independent particles, moved to HSE06's gap, without excitons, local fields, phonons or spin–orbit coupling", "program": "dft", "known_error": "We have no test on magnets, and in our tests on 54 other crystals with direct gaps over 1.2 eV, it missed the refractive index measured below the gap by 3% on average."}, "notes": ["In a magnet one shift for all transitions is crude, and those within an ion's own shell, which colour many such crystals, are missing. Local fields would lower the index and the absorption most for light polarised perpendicular to its layers. In our tests on four layered semiconductors, that index less the one within the layers was 0.2 to 0.6 too high, so a large birefringence may be half the real one, and a small one many times too small or of the wrong sign. With Pu, spin–orbit coupling could lower the edge by anything from almost nothing to about 1.2 eV, and no value from this spectrum is corrected for that. If p, d or f levels of Pu form a band edge, spin–orbit coupling mixes them, which can brighten a weak or forbidden transition, though not one that parity forbids, and can shrink the spread between polarisations. r²SCAN+rVV10 misplaces the f levels of Pu, so the transitions from or to them are unreliable.", "Spin–orbit coupling, which is left out, splits a partly filled f shell, and may change the gap and this spectrum markedly.", "The onsets share the error of HSE06's gap. We have no test on such magnets, and in our tests on four magnetic dioxides of actinides HSE06 missed the measured gap by 0.3 eV on average.", "Coordinates of k are in the reciprocal axes of the conventional cell.", "The remaining notes are on the crystal's structure and ground state.", "A partly filled 5f shell has several states in r²SCAN, and a calculation can end in one that is up to 0.1 eV per atom above the lowest, with another gap and another ranking of the magnetic orders.", "r²SCAN puts the filled 5f levels of plutonium too high and the empty ones too low, so the real gap may be much wider than r²SCAN's, as it was by 1.5 to 2 eV in our tests of three dioxides.", "r²SCAN+rVV10 can choose the wrong magnetic order, or give one to a crystal that really has none."], "caution": "The crystal's structure or ground state is in some doubt; see the notes after the results.", "values": {"refractive_index_at_long_wavelengths": 1.8, "electronic_permittivity": 3.23, "refractive_index_at_589_nm": 1.9, "refractive_index_at_589_nm_by_polarisation": {"at 48° from a": 1.86, "at 33° from c": 1.9, "at 49° from b": 1.95}, "birefringence_at_long_wavelengths": 0.059, "birefringence_at_589_nm": 0.091, "abbe_number": null, "onset_of_direct_absorption_at_1_per_μm_eV": 2.56, "onset_above_band_gap_eV": 0.36, "onset_of_direct_absorption_at_10_per_μm_eV": 2.96, "direct_absorption_at_589_nm_per_μm": 0, "efficiency_of_an_ideal_solar_cell_0.5_μm_thick_by_direct_absorption_percent": 11.1}, "structure": {"cell": {"a": 6.322, "b": 6.216, "c": 9.107, "alpha": 79.25, "beta": 74.7, "gamma": 77.95}, "sites": [["Rb", "1a", 0, 0, 0], ["Pu", "1b", 0, 0, 0.5], ["H", "2i", 0.3014, 0.5297, 0.7308], ["Cl", "2i", 0.2545, 0.0866, 0.6425], ["Cl", "2i", 0.2438, 0.6314, 0.4713], ["Cl", "2i", 0.2255, 0.1632, 0.2466], ["Cl", "2i", 0.2978, 0.4818, 0.8763]], "relaxed_in": "r²SCAN+rVV10", "starting_structure": "a calculated one from the Alexandria database"}, "ground_state": {"method": "r²SCAN+rVV10", "program": "dft", "energy_above_hull_meV_per_atom": 45, "magnetic_order": "ferromagnetic", "kind_of_order_is_decided_in_this_method": false}, "notes_on_the_results": {"notes": ["Every transition is moved up by 1.07 eV, which makes the least direct gap 2.21 eV, as in HSE06. That is also its band gap.", "The transition across r²SCAN+rVV10's least direct gap, at the zone-boundary point k = (0.5, 0.5, 0), is forbidden or nearly so: its Kane energy 2|p|²/m is under 0.01 eV. The first transition at that point whose mean Kane energy is 1 eV or more lies 2.79 eV higher.", "Direct absorption that is under 1 per μm, but can still matter in a thick piece, begins at the least direct gap of 2.21 eV.", "Some polarisation reaches 1 per μm at 2.53 eV, and at 2.70 eV all of them do, a spread of 0.17 eV. The first polarisation lies at 34° from b and the last at 34° from c, 81° apart.", "Up to 9 eV, the mean ε₂, smoothed by 0.1 eV, has 5 peaks, of which the lowest in energy and the most prominent are 1.3 at 3.0 eV, 3.3 at 5.1 eV, 2.1 at 7.1 eV and 2.4 at 8.5 eV.", "The mean index rises by 0.1782 from 656 to 486 nm, for an Abbe number of 5.1, which doesn't count, since the crystal absorbs at or near those wavelengths.", "Sunlight (AM1.5G) offers 10.5 mA/cm² above the band gap of 2.21 eV, of which a film 500 nm thick on a mirror, with no reflection at its front, absorbs 6.3. With only the radiative loss of a perfect absorber with that gap, a film's efficiency would be 11.1%.", "The remaining notes are on the crystal's structure and ground state.", "The crystal's relaxation moved far from the starting structure.", "The ground state's moments on plutonium are the spins alone, without the orbital moments that spin–orbit coupling brings. The real moments on plutonium, and their order, may be quite different, or they may vanish.", "The magnetic order is undecided, since the lowest states are too close to rank with confidence.", "The gap depends on the order: in r²SCAN+rVV10 and on the same k-points, another state, with opposed spins and no net moment, has a gap that is 0.10 eV wider."]}, "run_times": {"this_property": ["HSE06 single point with band energies, 2 runs (12 atoms, 24 k-points, bands at 5 k-points, spin-polarised): 6.0 to 8.5 min each on 16 vCPUs (Intel Xeon).", "PBEsol+U single point, 2 runs (12 atoms, 12 k-points, spin-polarised): 21 to 86 s each on 4 vCPUs (Intel Xeon).", "PBEsol+U search for the lowest filling of the orbitals (12 atoms, 12 k-points, spin-polarised, light settings): 2.3 min on 4 vCPUs (Intel Xeon).", "r²SCAN+rVV10 single point with independent-particle optics, 2 runs (12 atoms, 120 k-points, spin-polarised): 5.1 min (1 k-point for the optics, 31 empty bands) and 7.7 min (72 empty bands, k·p interpolation between the k-points) on 16 vCPUs (Intel Xeon).", "Together these used 7.6 vCPU-hours."]}}